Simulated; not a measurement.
{"formula": "Mg12RhZn6", "space_group": "R-3", "property": "orbital make-up of the electronic states", "method": {"name": "r²SCAN, with Löwdin's projections of the states", "program": "our DFT code", "known_error": "In our tests on 61 crystals, our DFT code and VASP agreed within 0.05 eV on a centre and 1 point on a share nine times in ten, but another choice of orbitals often changes a share by 10 to 60% of itself, and typically moves a centre by 0.1 eV, or by 0.3 for an early metal's d and 0.7 for a metal's p."}, "notes": ["Our DFT code projects the states on free atoms' orbitals, made orthogonal by Löwdin's method, and our own script averages over energy, so counts and shares are approximate.", "A shell's centre is the mean energy of the middle 80% of its filled states, over all its element's atoms, and its marks are the means around their 10% and 90% points. Its count includes its share of the bonds, so a formally empty shell has one too.", "In our tests against measurement (in arXiv:1505.05245 and arXiv:2007.11150), r²SCAN put the d states of Zn and Cd 1.6 to 3.2 eV too high.", "Energies are from the Fermi level, and states are counted down to −12 eV, or −17 for Zn 3d. A shell may have gaps between its marks, so its centre is a mean and needn't be a level. Weight in a distant band can pull a mark far out, and the centre too.", "Densities of states are of both spins, and are converged to about 5%, except beside narrow peaks and in dips. Those at the Fermi level are averaged over about 0.1 eV, so beside a steep edge they take in its tail."], "caution": "Some of these results are doubtful; see the notes after them.", "structure": {"cell": {"a": 9.822, "c": 12.711}, "sites": [["Mg", "18f", 0.0238, 0.1836, 0.8265], ["Mg", "18f", 0.058, 0.8474, 0.4081], ["Rh", "3a", 0, 0, 0], ["Zn", "18f", 0.0387, 0.4353, 0.7042]], "relaxed_in": "r²SCAN", "starting_structure": "a calculated one from the Alexandria database"}, "values": {"filled_shells": {"Rh 4d": {"electrons_per_atom": 8.9, "centre_eV": -2.54, "lower_mark_eV": -4.1, "upper_mark_eV": -1.3}, "Zn 3d": {"electrons_per_atom": 10.0, "centre_eV": -7.63, "lower_mark_eV": -7.8, "upper_mark_eV": -7.4}}, "states_at_the_fermi_level_per_eV_per_atom": 0.32, "mean_states_per_eV_per_atom_in_ranges_from_the_fermi_level": {"−1.5 to 0 eV": 0.34, "−0.3 to 0 eV": 0.32, "0 to 0.3 eV": 0.33, "0 to 1.5 eV": 0.34}, "shares_at_the_fermi_level_percent": {"Rh 4d": 8, "Zn 3d": 1, "the rest": 92}, "states_at_the_fermi_level_per_eV_per_atom_of_its_element": {"Rh 4d": 0.45, "Zn 3d": 0.005}}, "ground_state": {"method": "r²SCAN", "program": "our DFT code", "energy_above_hull_meV_per_atom": 47, "magnetic_order": "none"}, "notes_on_the_results": {"notes": ["Within 1.5 eV of the Fermi level the density of states, per eV and atom and averaged over about 0.1 eV, is highest (0.50) at the lower end of that range. Within 1.5 eV of the Fermi level it is lowest (0.27) at −0.40 eV.", "The rest of the states lies in shells that aren't named, such as most elements' outer s, or in no orbital, as between the atoms. At the Fermi level it is so large that the named shells are a poor description. Most metals' empty p shells aren't projected on, so their neighbours' counts and shares take in part of that weight."]}, "run_times": {"this_property": ["Our DFT code, r²SCAN single point with density of states (19 atoms, 5×5×5 k-mesh, 10×10×10 k-mesh for the density of states): 37 s on 16 vCPUs (AMD EPYC)."]}}